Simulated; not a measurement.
{"formula": "PuCl2F2", "space_group": "Cmmm", "property": "relaxed structure and formation energy", "method": {"name": "r²SCAN+rVV10", "program": "dft", "known_error": "On compounds of Pa to Cm in our tests, with or without rVV10, it missed over 50 measured formation enthalpies by 0.07 to 0.08 eV per atom and 147 volumes by 2.2% on average."}, "notes": ["The values with spin–orbit coupling rest on a further run, with no atom moved and the spins started along c. All the others leave it out. With Pa to Cm we haven't tested the coupling's effect on the formation energy against measurement, and it can differ much between functionals and between programs.", "The hull is built from a list of measured and predicted phases of these elements, in the same method. Most of those were relaxed by a learned potential and then loosely by DFT, which in a few left the potential's cell as it was.", "In our tests the cohesive energies of Th to Cm missed by up to 1 eV per atom.", "The density takes Pu's mass number as 244.", "The formation energy is relative to distorted δ-Pu (not its usual form, antiferromagnetic in r²SCAN+rVV10, unlike the real metal), Cl₂ molecules and F₂ molecules.", "Our list of phases has no other structure of this formula, so none was compared.", "A partly filled 5f shell has several states in r²SCAN, and a calculation can end in one that is up to 0.1 eV per atom above the lowest, with another gap and another ranking of the magnetic orders.", "The moments on plutonium are the spins alone, without the orbital moment, which opposes the spin and is usually as large or larger. The real moments on plutonium, and their order, may be quite different, or they may vanish.", "Plutonium has no stable isotope, so this crystal is radioactive.", "With spin–orbit coupling a gap in r²SCAN+rVV10 is usually too narrow, so it needn't be nearer the real one than the gap without.", "r²SCAN+rVV10 can choose the wrong magnetic order, or give one to a crystal that really has none."], "caution": "Some of these results are doubtful; see the notes after them.", "values": {"formation_energy_eV_per_atom": -2.879, "energy_above_hull_meV_per_atom": 150, "cohesive_energy_eV_per_atom": 4.5, "band_gap_eV": 1.4, "gap_is_direct": false, "least_direct_gap_eV": 1.48, "density_g_per_cm3": 5.44, "volume_Å3_per_atom": 21.54, "magnetic_order": "ferromagnetic", "kind_of_order_is_decided_in_this_method": false, "net_moment_μB_per_formula_unit": 4.0, "formation_energy_with_spin_orbit_eV_per_atom": -2.907, "band_gap_with_spin_orbit_eV": 1.29, "dimensions_of_bonding": 1, "is_polar": false, "nearest_neighbours_Å": {"Pu–F": 2.03, "Pu–Cl": 2.69}, "neighbours": {"Pu": "2 F at 2.03 Å (180° apart) and 4 Cl at 2.69 Å [PuF₂Cl₄ octahedron, angles 76 to 104°]", "Cl": "2 Pu at 2.69 Å (104° apart)", "F": "1 Pu at 2.03 Å"}, "lowest_mixture_of_other_formulas": [{"formula": "PuCl4", "space_group": "C2/c", "share_of_atoms": 0.5, "formation_energy_eV_per_atom": -2.151, "structure_is_by_analogy": true}, {"formula": "PuF4", "space_group": "C2/c", "share_of_atoms": 0.5, "formation_energy_eV_per_atom": -3.907, "structure_is_from": "the Materials Project"}], "energy_above_that_mixture_meV_per_atom": 150}, "structure": {"cell": {"a": 6.686, "b": 7.609, "c": 4.234}, "sites": [["Pu", "2a", 0, 0, 0], ["Cl", "4h", 0.2481, 0, 0.5], ["F", "4i", 0, 0.267, 0]], "relaxed_in": "r²SCAN+rVV10", "before_relaxation": {"source": "a calculated one from the Alexandria database", "space_group": "C2/m", "cell": {"a": 7.301, "b": 8.754, "c": 4.129, "beta": 91.08}, "sites": [["Pu", "2a", 0, 0, 0], ["Cl", "4i", 0.2383, 0, 0.5078], ["F", "4g", 0, 0.2308, 0]]}}, "notes_on_the_results": {"notes": ["DFT reaches this structure both by itself and after a learned potential has taken the relaxation's first steps. No distortion of lower symmetry was looked for, except any that an order of spins or orbitals brings, so the crystal may be unstable against one.", "Another state ties with parallel spins, which are shown by convention.", "The crystal's relaxation began in space group C2/m with 5 atoms in the primitive cell, and ended within 0.03 Å of the higher symmetry of space group Cmmm.", "Through its 4 Cl and 2 F, Pu shares edges with 2 Pu.", "The strongest bonds, judged by their lengths, form chains, and the shortest contact between those is Cl–F at 3.23 Å.", "The magnetic order is undecided, since the lowest states are too close to rank with confidence.", "The gap depends on the order: in r²SCAN+rVV10 and on the same k-points, another state, with opposed spins and no net moment, has a gap that is 0.06 eV wider.", "The band gap is indirect, from Γ to the zone-boundary point k = (0, 0, 0.5). Both edges of the gap belong to the majority spin. The least direct gap within one spin lies at a point near k = (0, 0, 0.34). r²SCAN puts the filled 5f levels of plutonium too high and the empty ones too low, so the real gap may be much wider than r²SCAN's, as it was by 1.5 to 2 eV in our tests of three dioxides. Here k is in the reciprocal axes of the conventional cell."]}, "run_times": {"relaxation_and_ground_state": ["The learned potential PET-OMat, first guess at the structure, which DFT may not use (5 atoms): 10 s on 4 vCPUs (AMD EPYC).", "r²SCAN+rVV10 single point, 14 runs (spin-polarised): from 18 s (5 atoms, 54 k-points, light settings) to 62 s (20 atoms, 16 k-points, light settings) on 4 vCPUs (Intel Xeon), summing to 6.3 min.", "r²SCAN+rVV10 single point, 5 runs (spin-polarised, light settings): from 10 s (10 atoms, 72 k-points) to 16 s (20 atoms, 20 k-points) on 16 vCPUs (Intel Xeon), summing to 66 s.", "r²SCAN+rVV10 relaxation, 4 runs (5 atoms, spin-polarised): from 39 s (54 k-points, 2 steps) to 4.3 min (72 k-points, 14 steps) on 4 vCPUs (Intel Xeon), summing to 8.2 min.", "r²SCAN+rVV10 relaxation, 3 runs (spin-polarised): from 24 s (5 atoms, 360 k-points, 2 steps) to 70 s (10 atoms, 48 k-points, 9 steps) on 16 vCPUs, summing to 2.2 min.", "r²SCAN+rVV10 single point with band energies (5 atoms, 360 k-points, bands at 120 k-points, spin-polarised): 25 s on 16 vCPUs (Intel Xeon).", "r²SCAN+rVV10 single point with band energies, 2 runs (5 atoms, spin-polarised): 27 s (54 k-points, bands at 17 k-points) and 60 s (360 k-points, bands at 48 k-points) on 4 vCPUs (Intel Xeon).", "r²SCAN+rVV10+SOC single point with band energies (5 atoms, 54 k-points, bands at 17 k-points): 1.7 min on 4 vCPUs (Intel Xeon).", "r²SCAN+rVV10+SOC single point with band energies (5 atoms, 54 k-points, with a search for the band edges over many further k-points): 65 s on 16 vCPUs (Intel Xeon).", "Together these used 2.5 vCPU-hours."]}}